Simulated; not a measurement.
{"formula": "Ti5Si2Bi2", "space_group": "Cmce", "property": "orbital make-up of the electronic states", "method": {"name": "r²SCAN, with Löwdin's projections of the states", "program": "our DFT code", "known_error": "In our tests on 61 crystals, our DFT code and VASP agreed within 0.05 eV on a centre and 1 point on a share nine times in ten, but another choice of orbitals often changes a share by 10 to 60% of itself, and typically moves a centre by 0.1 eV, or by 0.3 for an early metal's d and 0.7 for a metal's p."}, "notes": ["Our DFT code projects the states on free atoms' orbitals, made orthogonal by Löwdin's method, and our own script averages over energy, so counts and shares are approximate.", "A shell's centre is the mean energy of the middle 80% of its filled states, over all its element's atoms, and its marks are the means around their 10% and 90% points. Its count includes its share of the bonds, so a formally empty shell has one too.", "Energies are from the Fermi level, and states are counted down to −17 eV. A shell may have gaps between its marks, so its centre is a mean and needn't be a level. Weight in a distant band can pull a mark far out, and the centre too.", "Densities of states are of both spins, and are converged to about 5%, except beside narrow peaks and in dips. Those at the Fermi level are averaged over about 0.1 eV, so beside a steep edge they take in its tail.", "The rest of the states lies in shells that aren't named, such as most elements' outer s, or in no orbital, as between the atoms. Most metals' empty p shells aren't projected on, so their neighbours' counts and shares take in part of that weight.", "These states are calculated without spin–orbit coupling, which would split Bi 6p."], "structure": {"cell": {"a": 13.807, "b": 6.927, "c": 6.876}, "sites": [["Ti", "4a", 0, 0, 0], ["Ti", "16g", 0.1144, 0.1644, 0.3295], ["Si", "8f", 0, 0.1265, 0.6248], ["Bi", "8d", 0.2116, 0, 0]], "relaxed_in": "r²SCAN", "starting_structure": "a calculated one from the Alexandria database"}, "values": {"filled_shells": {"Ti 3d": {"electrons_per_atom": 3.0, "centre_eV": -1.67, "lower_mark_eV": -4.8, "upper_mark_eV": -0.3}, "Si 3p": {"electrons_per_atom": 3.1, "centre_eV": -3.41, "lower_mark_eV": -6.1, "upper_mark_eV": -1.8}, "Bi 6s": {"electrons_per_atom": 1.7, "centre_eV": -11.61, "lower_mark_eV": -12.5, "upper_mark_eV": -8.6}, "Bi 6p": {"electrons_per_atom": 3.7, "centre_eV": -3.28, "lower_mark_eV": -5.3, "upper_mark_eV": -1.4}}, "states_at_the_fermi_level_per_eV_per_atom": 0.75, "mean_states_per_eV_per_atom_in_ranges_from_the_fermi_level": {"−1.5 to 0 eV": 0.71, "−0.3 to 0 eV": 0.79, "0 to 0.3 eV": 0.67, "0 to 1.5 eV": 0.91}, "shares_at_the_fermi_level_percent": {"Ti 3d": 86, "Bi 6p": 4, "Si 3p": 3, "Bi 6s": 1, "the rest": 7}, "states_at_the_fermi_level_per_eV_per_atom_of_its_element": {"Ti 3d": 1.16, "Si 3p": 0.092, "Bi 6s": 0.017, "Bi 6p": 0.15}}, "ground_state": {"method": "r²SCAN", "program": "our DFT code", "energy_above_hull_meV_per_atom": 38, "magnetic_order": "none"}, "notes_on_the_results": {"notes": ["Within 1.5 eV of the Fermi level the density of states, per eV and atom and averaged over about 0.1 eV, is highest (1.44) at +1.25 eV. Within 1.5 eV of the Fermi level it is lowest (0.33) at +0.40 eV."]}, "run_times": {"this_property": ["Our DFT code, r²SCAN single point with density of states (18 atoms, 180 k-points, 1,210-point k-mesh for the density of states): 90 s on 16 vCPUs (Intel Xeon)."]}}